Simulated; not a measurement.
{"title": "Oxidant's insertion, on hydroxylated bixbyite In₂O₃(111), with 3.4 bridging OH per nm²: first InMe₃ binds at O–H and loses Me as CH₄; and in this step H₂O₂ puts one oxygen into the grafted atom's bond to Me", "sort": "oxidant's insertion", "process": "Steps of this sort occur in a co-reactant's half-cycle of atomic layer deposition. These molecules and this surface are one of many combinations that were calculated for comparison, and need not be a working process.", "equation": "O–InMe₂* + H₂O₂ → O–InMe(OMe)* + H₂O", "notation": "A star marks what is bound to the surface. The atoms before a grafted atom count the surface's hydrogens that its ligands have taken, and it may be bonded to more. Me is methyl.", "surface": "hydroxylated bixbyite In₂O₃(111), with 3.4 bridging OH per nm², carrying the product of O–H* + InMe₃ → O–InMe₂* + CH₄. Its In atom is bonded to one O and one OH of the face's own", "molecules": ["InMe₃, trimethylindium (TMIn)", "H₂O₂, hydrogen peroxide"], "series": [{"series": "on several surfaces: first InMe₃ binds at X–H and loses Me as CH₄; and in this step H₂O₂ puts one oxygen into the grafted atom's bond to Me", "what_changes": "the surface", "here": "hydroxylated bixbyite In₂O₃(111), with 3.4 bridging OH per nm²"}, {"series": "on hydroxylated bixbyite In₂O₃(111), with 3.4 bridging OH per nm²: first InMe₃ binds at O–H and loses Me as CH₄; and in this step a molecule puts one oxygen into the grafted atom's bond to Me", "what_changes": "the molecule", "here": "H₂O₂"}], "method": {"slab": "The slab was cut from the bulk crystal, with 3 trilayers, of which the lowest is held. Water was split on it, at places that were sought with the learned potential PET-MAD and ranked in r²SCAN+rVV10. Its back has the same ending, which is held too. The cell has r²SCAN+rVV10's own lattice constants. For this record DFT relaxed all but the 49 held atoms of the slab's 146 (In₄₉C₂H₁₇O₇₈), in a periodic cell of 14.32 by 14.32 Å at 120° (1.78 nm²) that is 27.5 Å high.", "dft": "Plane-wave PAW DFT in our DFT code, with a cutoff of 540 eV (around which the plane waves fade out), the Γ point alone, Gaussian smearing of 0.01 eV and a dipole correction. Each gas is one molecule in a box, at the same cutoff. Structures were converged on r²SCAN+rVV10's own forces, to 0.03 eV/Å unless a doubt says otherwise, by our optimiser, in which a learned potential only chooses the next point. Each energy is then a single point with a search for lower electronic states, magnetic ones included. The values in HSE06-D3(BJ), rev-vdW-DF2 and RPBE are such single points on r²SCAN+rVV10's structures, and not those methods' own minima or saddles. RPBE has no dispersion term, so can put a state that dispersion binds, as it does a large adsorbed molecule, far too high.", "search": "Paths were searched with the potential PET-MAD (PET-MAD-S 1.6, learned from r²SCAN without spin), with D3(BJ) added. From 2 choices of reacting atoms it relaxed 224 poses with the bonds half made, tried to climb from 32 of them to saddles, and drove the bonds from 20 other starts, and found 11 paths, repeats included. A second learned potential made 184 further searches for saddles and relaxed 200 poses of the adsorbed gas. 6 of the lowest paths were then tried in DFT. The record gives one that runs downhill from the gas if there is one, and otherwise the lowest, preferring those without side reactions. Each saddle has a negative curvature in DFT, and was followed down on both sides. A lower path, or another reaction altogether, may exist. Any barrier between the gas and the path's start wasn't searched for in DFT.", "zero_point_terms": "They are harmonic, from the vibrations of 16 atoms at and around the reacting bonds, with all the others held. Each is for r²SCAN+rVV10's own states, and needn't suit a method whose value is between others. ", "warnings": "The optimiser's points go through the program's interface for dynamics, which can warn of a trajectory's energy whenever the search jumps to an unrelated structure. A real change of electronic state at a given structure shows against its single point, and is then listed as a doubt."}, "known_errors": ["This sort of step hasn't been checked against measurements. Where 17 of our saddles' energies from the gas were set against experiments, mostly for small molecules on silicon and metals, r²SCAN+rVV10 was off by 0.38 eV on average (70% of their mean size), and too low in 16. On the same structures the error was 0.30 eV (55%) in rev-vdW-DF2, 0.28 eV (51%) in RPBE.", "In 97 random steps of this kind, searched with one potential, a second search with twice the tries found a path more than 0.1 eV lower, or one with no barrier, in 16, where barriers averaged 0.9 eV. Three slower ones hadn't ended, and neither search can find a mechanism that wasn't among its routes.", "On our structures, mostly of non-metals, VASP's single points repeated 133 of r²SCAN+rVV10's barriers to 0.008 eV on average (1% of their mean size), and 159 reaction energies to 0.012 eV (1%). A finer k-mesh moved such values by under 0.01 eV on average (under 1%), and by 0.17 eV at most.", "Energies are electronic ones, extrapolated to no smearing, with no zero-point, thermal or entropy terms and no spin–orbit coupling. They hold for this slab and coverage, and the slab's size wasn't varied for this case."], "doubts": ["Some of these results are doubtful; see the notes after them."], "reacting_bonds": {"site_and_mechanism": "with the oxygen entering the bond", "bonds_to_form": ["In138–O147", "C143–O147", "H149–O148"], "bonds_to_break": ["In138–C143", "O147–O148", "O147–H149"]}, "outcome": "Two saddles were found on the path.", "values": [{"quantity": "barrier"}, {"quantity": "saddle's energy from the gas"}, {"quantity": "reverse barrier, with further reactions"}, {"quantity": "adsorption energy", "definition": "The energy of the adsorbed complex less that of the reactants apart. It's negative where the gas binds, before it reacts. Only places near the reacting sites were searched.", "eV": {"r²SCAN+rVV10": -1.5, "HSE06-D3(BJ)": -1.39, "rev-vdW-DF2": -1.3, "RPBE": -0.67}, "agreement": "The slab's 3 methods with dispersion agree on the sign, and span 0.20 eV, or 13% of r²SCAN+rVV10's value. RPBE, without dispersion, has the same sign as r²SCAN+rVV10.", "zero_point_term_to_add_eV": {"r²SCAN+rVV10": 0.07}}, {"quantity": "reaction energy", "definition": "The energy of the products apart less that of the reactants apart. It's negative where the step releases energy. The surface after was relaxed from this path's end, and may not be in its lowest form.", "eV": {"r²SCAN+rVV10": -2.85, "HSE06-D3(BJ)": -2.84, "rev-vdW-DF2": -2.71, "RPBE": -2.58}, "agreement": "The slab's 3 methods with dispersion agree on the sign, and span 0.14 eV, or 5% of r²SCAN+rVV10's value. RPBE, without dispersion, has the same sign as r²SCAN+rVV10.", "zero_point_term_to_add_eV": {"r²SCAN+rVV10": 0.01}}, {"quantity": "reaction energy to the lowest product found", "definition": "The same equation's energy, to the lowest product of a separate search over sites and conformers, which a learned potential proposed and DFT relaxed. No path to that product was calculated. This case's series take this value. Its route or site, before it relaxed: with the oxygen entering the bond. In it In138 is bonded to O147, O128, C143 and O130; C139 is bonded to H140, H141, H142 and O147; O147 is bonded to C139 and In138.", "eV": {"r²SCAN+rVV10": -3.32, "HSE06-D3(BJ)": -3.28, "rev-vdW-DF2": -3.19, "RPBE": -3.03}, "agreement": "The slab's 3 methods with dispersion agree on the sign, and span 0.13 eV, or 4% of r²SCAN+rVV10's value. RPBE, without dispersion, has the same sign as r²SCAN+rVV10."}, {"quantity": "reaction energy before anything leaves", "definition": "The energy of the path's end less that of the reactants apart.", "eV": {"r²SCAN+rVV10": -3.74, "HSE06-D3(BJ)": -3.66, "rev-vdW-DF2": -3.52, "RPBE": -3.02}, "agreement": "The slab's 3 methods with dispersion agree on the sign, and span 0.22 eV, or 6% of r²SCAN+rVV10's value. RPBE, without dispersion, has the same sign as r²SCAN+rVV10.", "zero_point_term_to_add_eV": {"r²SCAN+rVV10": 0.11}}, {"quantity": "desorption energy of what leaves", "definition": "The energy of the products apart less that of the path's end. It includes the surface's relaxation afterwards, and no barrier to it was searched for.", "eV": {"r²SCAN+rVV10": 0.88, "HSE06-D3(BJ)": 0.82, "rev-vdW-DF2": 0.81, "RPBE": 0.44}, "agreement": "The slab's 3 methods with dispersion agree on the sign, and span 0.07 eV, or 8% of r²SCAN+rVV10's value. RPBE, without dispersion, has the same sign as r²SCAN+rVV10.", "zero_point_term_to_add_eV": {"r²SCAN+rVV10": -0.1}}], "notes": ["Where two minima follow each other on the path, the saddle between them wasn't located. They can differ in conformation or in bonding."], "states": {"about": "All of these are r²SCAN+rVV10's, unless a key names another method. An atom's number is its place in the cell, and a bonded neighbour is any atom within about 1.3 times the sum of the covalent radii, which at a saddle can be a mere contact. Energies count from the surface before the step, with any arriving gas far away. An imaginary wavenumber is from DFT's curvature along a direction that the optimiser's model gave, so its size is a lower limit. Stiff vibrations are the harmonic ones above 1300 cm⁻¹, of the atoms around the reacting bonds alone. A slab's gap and edges are those of the whole thin slab at its k-points, surface states and underside included, so they aren't the material's own. Where a molecule has no bound empty level, its LUMO is a state of its box. The dipole is the whole cell's, and is positive where its positive end is on top.", "in_order": [{"state": "the surface before the step", "is": "a minimum", "lengths_Å": {"In138–C143": 2.14}, "bonded_neighbours_Å": {"In138": "C143 2.14, C139 2.17, O128 2.15, O130 2.20", "C143": "H145 1.09, H146 1.09, H144 1.09, In138 2.14"}, "bader_charges_e": {"In138": 1.44, "C143": -0.39}, "gap_eV": {"r²SCAN+rVV10": 1.73, "HSE06-D3(BJ)": 2.67}, "band_edges_from_the_vacuum_eV": {"r²SCAN+rVV10": {"highest_filled": -5.96, "lowest_empty": -4.22}, "HSE06-D3(BJ)": {"highest_filled": -6.6, "lowest_empty": -3.93}}, "dipole_e_Å": -0.22}, {"state": "the arriving gas", "is": "a molecule of H₂O₂", "lengths_Å": {"H149–O148": 1.88, "O147–O148": 1.45, "O147–H149": 0.97}, "stiff_vibrations_per_cm": [1332, 1444, 3758, 3761], "bonded_neighbours_Å": {"O147": "H149 0.97, O148 1.45", "O148": "H150 0.97, O147 1.45", "H149": "O147 0.97"}, "bader_charges_e": {"O147": -0.57, "O148": -0.57, "H149": 0.57}, "homo_lumo_gap_eV": {"r²SCAN+rVV10": 5.92, "HSE06-D3(BJ)": 7.33}}, {"state": "the adsorbed complex", "is": "a minimum off the path, the lowest that was found with the gas whole, which may lie at another site", "energy_eV": -1.5, "lengths_Å": {"H149–O148": 1.89, "O147–O148": 1.46, "O147–H149": 1.0, "O148–In102": 2.27, "H150–O131": 1.49}, "bonded_neighbours_Å": {"O131": "H135 0.96, In116 2.34, In111 2.36", "O147": "H149 1.00, O148 1.46", "O148": "H150 1.04, O147 1.46, In102 2.27", "H149": "O147 1.00", "H150": "O148 1.04"}, "bader_charges_e": {"In102": 1.95, "O131": -1.24, "O147": -0.61, "O148": -0.7, "H149": 0.62, "H150": 0.65, "sum over the atoms from the gas": -0.05}, "gap_eV": {"r²SCAN+rVV10": 1.79, "HSE06-D3(BJ)": 2.65}, "dipole_e_Å": -0.46, "other_bonds_since_the_reactants": "In102–O148 formed"}, {"state": "the path's start", "is": "a minimum", "energy_eV": -0.98, "lengths_Å": {"In138–O147": 2.89, "C143–O147": 3.02, "H149–O148": 1.88, "In138–C143": 2.14, "O147–O148": 1.45, "O147–H149": 1.03}, "other_bonds_since_the_reactants": "In116–O148 formed"}, {"state": "saddle 1", "is": "a saddle", "energy_eV": -0.22, "lengths_Å": {"In138–O147": 2.23, "C143–O147": 2.26, "H149–O148": 2.04, "In138–C143": 2.33, "O147–O148": 1.83, "O147–H149": 1.04}, "angles_deg": {"C143–In138–O147": 59, "O148–O147–In138": 128, "H149–O147–In138": 111, "In138–C143–O147": 58, "O148–O147–C143": 170, "H149–O147–C143": 90, "O147–O148–H149": 31, "O147–H149–O148": 64}, "imaginary_wavenumber_per_cm": 370, "bonded_neighbours_Å": {"In138": "O128 2.09, O147 2.23, O130 2.25, C139 2.15, C143 2.33", "C143": "H146 1.08, H144 1.08, H145 1.10, In138 2.33", "O147": "H149 1.04, In138 2.23", "O148": "H150 0.96, In116 2.33", "H149": "O147 1.04"}, "bader_charges_e": {"In138": 1.6, "C143": -0.26, "O147": -0.76, "O148": -0.88, "H149": 0.64}, "gap_eV": {"r²SCAN+rVV10": 1.78, "HSE06-D3(BJ)": 2.53}, "dipole_e_Å": -0.16, "other_bonds_since_the_reactants": "In116–O148 formed"}, {"state": "intermediate 1", "is": "a minimum", "energy_eV": -3.9, "lengths_Å": {"In138–O147": 2.05, "C143–O147": 1.41, "H149–O148": 2.57, "In138–C143": 3.04, "O147–O148": 2.9, "O147–H149": 1.71}, "bonded_neighbours_Å": {"In138": "O147 2.05, O128 2.06, O130 2.28, C139 2.14", "C143": "H146 1.10, H145 1.10, H144 1.10, O147 1.41", "O147": "C143 1.41, In138 2.05", "O148": "H150 0.96, In116 2.15", "H149": "O125 1.00"}, "bader_charges_e": {"In138": 1.68, "C143": 0.59, "O147": -1.21, "O148": -1.23, "H149": 0.63}, "gap_eV": {"r²SCAN+rVV10": 1.7, "HSE06-D3(BJ)": 2.71}, "dipole_e_Å": -0.21, "other_bonds_since_the_reactants": "In116–O148 and O125–H149 formed, and In116–O129 parted"}, {"state": "intermediate 2", "is": "a minimum", "energy_eV": -3.72, "lengths_Å": {"In138–O147": 2.24, "C143–O147": 1.45, "H149–O148": 1.89, "In138–C143": 3.29, "O147–O148": 2.61, "O147–H149": 0.98}, "other_bonds_since_the_reactants": "In138–O148 formed"}, {"state": "saddle 2", "is": "a saddle", "energy_eV": -3.58, "lengths_Å": {"In138–O147": 2.12, "C143–O147": 1.43, "H149–O148": 1.25, "In138–C143": 3.15, "O147–O148": 2.36, "O147–H149": 1.19}, "angles_deg": {"C143–In138–O147": 22, "O148–O147–In138": 67, "H149–O147–In138": 81, "In138–C143–O147": 34, "O148–O147–C143": 125, "H149–O147–C143": 116, "O147–O148–H149": 14, "O147–H149–O148": 152}, "imaginary_wavenumber_per_cm": 582, "bonded_neighbours_Å": {"In138": "O128 2.08, O147 2.12, O130 2.21, O148 2.47, C139 2.15", "C143": "H144 1.09, H146 1.09, H145 1.09, O147 1.43", "O147": "H149 1.19, C143 1.43, In138 2.12", "O148": "H150 0.96, H149 1.25, In138 2.47", "H149": "O147 1.19, O148 1.25"}, "bader_charges_e": {"In138": 1.69, "C143": 0.51, "O147": -1.2, "O148": -1.24, "H149": 0.62}, "gap_eV": {"r²SCAN+rVV10": 1.7, "HSE06-D3(BJ)": 2.68}, "dipole_e_Å": -0.23}, {"state": "the path's end", "is": "a minimum", "energy_eV": -3.74, "lengths_Å": {"In138–O147": 2.04, "C143–O147": 1.42, "H149–O148": 1.01, "In138–C143": 3.04, "O147–O148": 2.59, "O147–H149": 1.62}, "bonded_neighbours_Å": {"In138": "O147 2.04, O128 2.10, O130 2.17, C139 2.15", "C143": "H146 1.10, H145 1.10, H144 1.10, O147 1.42", "O147": "C143 1.42, In138 2.04", "O148": "H150 0.96, H149 1.01", "H149": "O148 1.01"}, "bader_charges_e": {"In138": 1.66, "C143": 0.55, "O147": -1.2, "O148": -1.24, "H149": 0.64}, "gap_eV": {"r²SCAN+rVV10": 1.57, "HSE06-D3(BJ)": 2.61}, "dipole_e_Å": -0.24}, {"state": "the surface after the step", "is": "a minimum", "lengths_Å": {"In138–O147": 1.99, "C143–O147": 1.41, "In138–C143": 3.0}, "bonded_neighbours_Å": {"In138": "O147 1.99, O128 2.12, O130 2.18, C139 2.16", "C143": "H146 1.10, H145 1.10, H144 1.10, O147 1.41", "O147": "C143 1.41, In138 1.99"}, "bader_charges_e": {"In138": 1.66, "C143": 0.58, "O147": -1.19}, "gap_eV": {"r²SCAN+rVV10": 1.01, "HSE06-D3(BJ)": 2.09}, "band_edges_from_the_vacuum_eV": {"r²SCAN+rVV10": {"highest_filled": -5.62, "lowest_empty": -4.62}, "HSE06-D3(BJ)": {"highest_filled": -6.43, "lowest_empty": -4.33}}, "dipole_e_Å": -0.6}, {"state": "the leaving gas", "is": "a molecule of H₂O", "lengths_Å": {"H149–O148": 0.96}, "stiff_vibrations_per_cm": [1641, 3811, 3913], "bonded_neighbours_Å": {"O148": "H149 0.96, H150 0.96", "H149": "O148 0.96"}, "bader_charges_e": {"O148": -1.14, "H149": 0.57}, "homo_lumo_gap_eV": {"r²SCAN+rVV10": 7.22, "HSE06-D3(BJ)": 7.97}}]}, "structures": {"about": "Positions in Å of the reacting groups and the atoms that hold them, with the vacuum along +z. The slab is periodic in its plane, so two bonded atoms may be printed a cell apart. The minima and saddles are r²SCAN+rVV10's.", "the path's start": "In116 -5.57 9.31 14.51; O128 -8.76 11.33 15.28; O130 -11.22 12.10 16.42; In138 -9.38 11.17 17.35; C139 -8.33 12.87 18.19; C143 -10.26 9.29 17.88; H144 -9.79 8.89 18.77; H145 -11.32 9.45 18.06; H146 -10.15 8.58 17.06; O147 -7.28 9.18 17.40; O148 -5.89 9.44 17.06; H149 -7.55 8.72 16.52; H150 -5.46 8.57 17.14", "saddle 1": "In116 -5.56 9.31 14.62; O128 -8.74 11.38 15.22; O130 -11.14 11.79 16.41; In138 -9.16 11.13 17.25; C139 -8.54 12.73 18.55; C143 -9.82 8.96 17.79; H144 -9.58 8.75 18.82; H145 -10.85 9.34 17.66; H146 -9.66 8.12 17.12; O147 -7.68 9.46 17.29; O148 -5.89 9.55 16.92; H149 -7.75 8.88 16.43; H150 -5.70 8.72 17.36", "saddle 2": "In116 -5.57 9.30 14.47; O128 -8.74 11.44 15.30; O130 -11.13 11.97 16.43; In138 -9.09 11.99 17.27; C139 -8.96 13.89 18.27; C143 -9.28 8.90 17.83; H144 -10.26 9.00 17.37; H145 -8.59 8.49 17.08; H146 -9.35 8.20 18.67; O147 -8.82 10.16 18.31; O148 -6.78 11.20 17.70; H149 -7.68 10.43 18.10; H150 -6.34 11.55 18.48", "the path's end": "In116 -5.57 9.30 14.47; O128 -8.75 11.44 15.31; O130 -11.21 11.94 16.41; In138 -9.24 11.87 17.30; C139 -8.84 13.77 18.22; C143 -9.36 8.89 17.88; H144 -10.38 8.98 17.49; H145 -8.75 8.42 17.11; H146 -9.40 8.22 18.75; O147 -8.82 10.14 18.29; O148 -6.38 10.91 17.90; H149 -7.24 10.42 18.10; H150 -5.97 11.08 18.75"}, "notes_on_the_results": {"doubts": ["The path's start lies 0.51 eV above the adsorbed complex. No path up to it was converged, so a higher saddle may lie there. Or a much easier way may start from that complex.", "By intermediate 1, O125–H149 formed too. The equation doesn't show that, and the energies include it.", "Another proposed path, which might be lower, came to nothing in DFT. It reacted in another way first.", "In the adsorbed complex, from which the barrier counts, the gas is bonded to In102 and not to the reacting site. By the saddle that hold has given way to In116–O148, and the value includes that change."]}, "run_times": ["search for the lowest product with the learned potential PET-MAD and D3(BJ), 2 runs (150 to 151 atoms): 479 to 734 s each on 16 vCPUs (AMD EPYC).", "first guesses at the step's saddles with the learned potential PET-MAD and D3(BJ), 2 runs (150 to 151 atoms): 500 to 667 s each on 16 vCPUs (AMD EPYC).", "relaxations with a learned potential, and not DFT, 3 runs (146 to 150 atoms): 37 to 63 s each on one shared H100.", "checks of the proposed structures with the learned potential PET-MAD and D3(BJ), 3 runs (150 to 151 atoms): 49 to 202 s each on 8 vCPUs (AMD EPYC, Intel Xeon).", "r²SCAN+rVV10 relaxation in our DFT code, with the learned potential PET-MAD choosing the steps, 12 runs (138 to 150 atoms): 46 to 339 s each on 16 vCPUs (AMD EPYC, Intel Xeon).", "r²SCAN+rVV10 single point in our DFT code, with a search for lower electronic states, 18 runs (138 to 150 atoms): 71 to 746 s each on 16 vCPUs (AMD EPYC, Intel Xeon, Intel Xeon 6975P-C, Intel Xeon Platinum 8488C).", "r²SCAN+rVV10 relaxation of a molecule in our DFT code, with the learned potential PET-MAD choosing the steps, 3 runs (3 to 13 atoms): 18 to 25 s each on 8 vCPUs (AMD EPYC, Intel Xeon).", "r²SCAN+rVV10 single point of a molecule in our DFT code, with a search for lower electronic states, 3 runs (3 to 13 atoms): 17 to 30 s each on 8 vCPUs (AMD EPYC, Intel Xeon).", "search for the step's paths with the learned potential PET-MAD and D3(BJ) (150 atoms): 15,781 s on 16 vCPUs (AMD EPYC).", "searches for saddles and their ends with a learned potential, and not DFT, 3 runs (150 atoms): 42 to 651 s each on one shared H100.", "turning groups about their bonds, with no energies: 3 s on 4 vCPUs (AMD EPYC).", "r²SCAN+rVV10 search for saddles and their ends in our DFT code, with the learned potential PET-MAD choosing the steps (150 atoms): 4,007 s on 16 vCPUs (AMD EPYC).", "rev-vdW-DF2 single point in our DFT code, with a search for lower electronic states, 2 runs (146 to 147 atoms): 97 to 141 s each on 16 vCPUs (AMD EPYC, AMD EPYC 9755).", "RPBE single point in our DFT code, with a search for lower electronic states, 2 runs (146 to 147 atoms): 64 to 85 s each on 16 vCPUs (AMD EPYC, AMD EPYC 9755).", "HSE06-D3(BJ) single point in our DFT code, with a search for lower electronic states (147 atoms): 651 s on 16 vCPUs (Intel Xeon).", "ωB97M-V single point in our DFT code, with a search for lower electronic states (147 atoms): 3,188 s on 16 vCPUs (Intel Xeon).", "rev-vdW-DF2 single point of a molecule in our DFT code, with a search for lower electronic states, 2 runs (3 to 4 atoms): 15 to 24 s each on 8 vCPUs (AMD EPYC).", "RPBE single point of a molecule in our DFT code, with a search for lower electronic states, 2 runs (3 to 4 atoms): 7 to 8 s each on 8 vCPUs (AMD EPYC, AMD EPYC 9755).", "HSE06-D3(BJ) single point of a molecule in our DFT code, with a search for lower electronic states, 2 runs (3 to 4 atoms): 13 to 15 s each on 8 vCPUs (AMD EPYC, AMD EPYC 9755).", "HSE06-D3(BJ) single point in our DFT code, with a search for lower electronic states (146 atoms): 19 s on one H200.", "rev-vdW-DF2 single points on 6 structures in our DFT code, with a search for lower electronic states (150 atoms): 550 s on 16 vCPUs (Intel Xeon).", "RPBE single points on 6 structures in our DFT code, with a search for lower electronic states (150 atoms): 414 s on 16 vCPUs (AMD EPYC).", "HSE06-D3(BJ) single points on 6 structures in our DFT code, with a search for lower electronic states (150 atoms): 5,634 s on 16 vCPUs (Intel Xeon).", "r²SCAN+rVV10 force constants by finite differences in our DFT code, 7 runs (146 to 150 atoms): 974 to 5,495 s each on 16 vCPUs (AMD EPYC, AMD EPYC 9755, Intel Xeon).", "r²SCAN+rVV10 force constants by finite differences in our DFT code, 2 runs (3 to 4 atoms): 49 to 62 s each on 8 vCPUs (AMD EPYC, AMD EPYC 9755)."]}